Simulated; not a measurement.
{"formula": "LaNiZnGa2", "space_group": "Imm2", "property": "relaxed structure and formation energy", "method": {"name": "r²SCAN", "program": "dft", "known_error": "On alloys and other crystals with few anions or none in our tests, it missed measured formation enthalpies by 0.05 eV per atom and volumes by 1.5% on average. Its competing phases and elements may have used any of our builds. Put on one zero, their energies agreed within 0.13 meV per atom in nine of ten, but about one magnetic run in fifty ended in another state."}, "notes": ["A learned potential took the relaxation's first steps, and DFT finished it. No distortion of lower symmetry was looked for, except any that an order of spins or orbitals brings, so the crystal may be unstable against one.", "The hull is built from a list of measured and predicted phases of these elements, in the same method. Most of those were relaxed by a learned potential and then loosely by DFT, which in a few left the potential's cell as it was.", "In our tests the cohesive energies of 22 transition metals missed by 0.4 eV per atom on average, and a compound carries its elements' errors in proportion.", "The states at the Fermi level are averaged over about 0.1 eV.", "A label such as Ga1 counts that element's sites, in the structure's order.", "Our list of phases has no other structure of this formula, so none was compared."], "values": {"formation_energy_eV_per_atom": -0.546, "energy_above_hull_meV_per_atom": 47, "cohesive_energy_eV_per_atom": 3.69, "band_gap_eV": 0.0, "states_at_fermi_level_per_eV_per_atom": 0.55, "unenhanced_sommerfeld_coefficient_mJ_per_K2_per_mol_of_atoms": 1.3, "density_g_per_cm3": 7.19, "volume_Å3_per_atom": 18.58, "magnetic_order": "none", "dimensions_of_bonding": 3, "is_polar": true, "nearest_neighbours_Å": {"Ni–Ga": 2.36, "Ni–Zn": 2.46, "La–Ga": 3.19}, "neighbours": {"La": "8 Ga (4 at 3.19, 2 at 3.26 and 2 at 3.40 Å), 4 Ni at 3.27 Å and 4 Zn (2 at 3.29 and 2 at 3.37 Å)", "Ni": "3 Ga (1 at 2.36 and 2 at 2.43 Å), 2 Zn at 2.46 Å and 4 La at 3.27 Å", "Zn": "2 Ni at 2.46 Å, 6 Ga (2 at 2.63 and 4 at 3.01 Å) and 4 La (2 at 3.29 and 2 at 3.37 Å) [distorted cuboctahedron]", "Ga1": "1 Ni at 2.36 Å, 2 Zn at 2.63 Å, 2 Ga at 2.65 Å and 4 La at 3.19 Å", "Ga2": "2 Ni at 2.43 Å, 2 Ga at 2.65 Å, 4 Zn at 3.01 Å and 4 La (2 at 3.26 and 2 at 3.40 Å) [distorted cuboctahedron]"}, "lowest_mixture_of_other_formulas": [{"formula": "LaGa2", "space_group": "P6/mmm", "share_of_atoms": 0.6, "formation_energy_eV_per_atom": -0.819, "structure_is_from": "the Materials Project"}, {"formula": "NiZn", "space_group": "P4/mmm", "share_of_atoms": 0.4, "formation_energy_eV_per_atom": -0.254, "structure_is_from": "the Materials Project"}], "energy_above_that_mixture_meV_per_atom": 47}, "structure": {"cell": {"a": 4.256, "b": 4.256, "c": 10.257}, "sites": [["La", "2a", 0, 0, 0], ["Ni", "2a", 0, 0, 0.3742], ["Zn", "2b", 0, 0.5, 0.2548], ["Ga", "2a", 0, 0, 0.6044], ["Ga", "2b", 0, 0.5, 0.7592]], "relaxed_in": "r²SCAN", "before_relaxation": {"source": "a calculated one from the Alexandria database", "space_group": "Imm2", "cell": {"a": 4.28, "b": 4.296, "c": 10.347}, "sites": [["La", "2a", 0, 0, 0], ["Ni", "2a", 0, 0, 0.3742], ["Zn", "2b", 0, 0.5, 0.2548], ["Ga", "2a", 0, 0, 0.6033], ["Ga", "2b", 0, 0.5, 0.7581]]}}, "notes_on_the_results": {"notes": ["The formation energy is relative to double hcp La, ferromagnetic fcc Ni, hcp Zn and α-Ga.", "No lower state came from starting with parallel or opposed spins."]}, "run_times": {"relaxation_and_ground_state": ["The learned potential PET-OMat, first guess at the structure, which DFT may not use (5 atoms): 13 s on 4 vCPUs (Intel Xeon).", "r²SCAN single point, 9 runs: from 8 s (5 atoms, 320 k-points, light settings) to 19 s (10 atoms, 160 k-points, spin-polarised, light settings) on 4 vCPUs, summing to 2.1 min.", "r²SCAN single point, 3 runs (10 atoms, spin-polarised, light settings): from 13 s (256 k-points) to 14 s (216 k-points) on 16 vCPUs (AMD EPYC), summing to 40 s.", "r²SCAN relaxation (5 atoms, 432 k-points, 5 steps): 26 s on 4 vCPUs (AMD EPYC).", "r²SCAN single point with band energies (5 atoms, 480 k-points, bands at 363 k-points): 22 s on 4 vCPUs (AMD EPYC).", "Together these used 23 vCPU-minutes."]}}